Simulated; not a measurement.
{"formula": "Ba2Hf3S8", "space_group": "C2/m", "property": "band gap under pressure", "method": {"name": "r²SCAN+rVV10, from cells of slightly less and more volume with the shape and atoms relaxed, at 0 K", "program": "dft", "known_error": "In our tests of r²SCAN on nine mostly stiff crystals without moments, the gap's dE/d ln V was on average 1.0 eV from the measured one and its dE/dP 7 meV per GPa, though a soft crystal's error per GPa can be many times that."}, "notes": ["The slopes leave out spin–orbit coupling, which can change them.", "The remaining notes are on the crystal's structure and ground state.", "The gap in r²SCAN+rVV10 is typically 20 to 30% too narrow, by our tests."], "caution": "Some of these results are doubtful; see the notes after them.", "structure": {"cell": {"a": 14.876, "b": 7.57, "c": 6.53, "beta": 108.08}, "sites": [["Ba", "4i", 0.2631, 0, 0.8274], ["Hf", "2a", 0, 0, 0], ["Hf", "4h", 0, 0.2617, 0.5], ["S", "4i", 0.0983, 0, 0.3969], ["S", "4i", 0.3909, 0, 0.5355], ["S", "8j", 0.0987, 0.2317, 0.8921]], "relaxed_in": "r²SCAN+rVV10", "starting_structure": "a calculated one from the Alexandria database"}, "values": {"gap_slope_with_pressure_meV_per_GPa": -13.9, "gap_slope_with_log_volume_eV": 0.75, "least_direct_gap_slope_with_log_volume_eV": 1.58, "hydrostatic_bulk_modulus_GPa": 54.2}, "ground_state": {"method": "r²SCAN+rVV10", "program": "dft", "energy_above_hull_meV_per_atom": 54, "band_gap_eV": 2.02, "band_gap_with_spin_orbit_eV": 2.02, "magnetic_order": "none"}, "notes_on_the_results": {"notes": ["With 2% less and more volume (steps of 0.02 in ln V), and the shape and atoms relaxed, the pressure changes by +1.12 and −1.04 GPa, which is a bulk modulus of 54.2 GPa. Each 1% of volume changes a by 0.42%, b by 0.42% and c by 0.21%, and the angles too.", "The r²SCAN+rVV10 gap changes by −17 meV when squeezed and by +14 meV when stretched, so dE/d ln V is 0.75 eV and dE/dP is −13.9 meV per GPa.", "The least direct gap changes by −34 meV when squeezed and by +29 meV when stretched, so its dE/d ln V is 1.58 eV and its dE/dP is −29.1 meV per GPa.", "A slope of under 1 eV in the volume is within the method's error, so even its sign is unsure."]}, "run_times": {"this_property": ["r²SCAN+rVV10 relaxation in a fixed cell, 7 runs (13 atoms, 120 k-points): from 11 s (1 step) to 30 s (5 steps) on 16 vCPUs (AMD EPYC), summing to 2.6 min.", "r²SCAN+rVV10 single point with band energies, 3 runs (13 atoms, 30 k-points): from 9 s to 11 s (both of those: bands at 35 k-points) on 16 vCPUs (AMD EPYC), summing to 30 s.", "Together these used 50 vCPU-minutes."]}}